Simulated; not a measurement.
{"formula": "Be2C", "space_group": "Fm-3m", "property": "point defect", "of": {"defect": "C vacancy"}, "method": {"name": "r²SCAN supercell at one k-point, searched from several starting structures in PBEsol, corrected for its size, and set against HSE06's band edges", "program": "VASP 6.6.1, with our DFT code for the band edges and the permittivity, and pydefect 0.10.1 for the correction", "known_error": "Seven anion vacancies' levels were 0.6 eV from measured ones on average; formation energies were 0.5 eV off for Schottky and Frenkel pairs, nearly all in halides, and a like calculation of neutral oxygen vacancies was 0.8 eV off."}, "notes": ["Charges from +4 to 0 were calculated, in a supercell of 108 atoms whose images lie 9.7 Å apart. There, at one mean-value k-point, away from Γ, VASP relaxed ten defect structures with PBEsol, and then, with r²SCAN, the best at each charge that the defect held. A relaxation stops, often at its first step in the second functional, once it is predicted to gain under 4 meV more in the first or 8 meV in the second, and that gain is counted. One that runs out of steps may have up to 50 meV left. The size correction (after Kumagai and Oba) uses a static permittivity of 14.5.", "Aligned by the mean electrostatic potential, HSE06's valence-band top lies 0.45 eV below r²SCAN's, and its conduction-band bottom 0.06 eV below r²SCAN's, whose gap is 1.52 eV with the supercell's settings. Unless it is said below, a deep level stays put while those edges move, so its depth changes by that edge's shift.", "The remaining notes are on the crystal's structure and ground state.", "The gap in r²SCAN is typically 20 to 30% too narrow, by our tests."], "caution": "Some of these results are doubtful; see the notes after them.", "values": {"host_band_gap_eV": 1.91, "stable_charges": [2, 1, 0], "further_charges_may_be_stable": true, "transition_levels": [{"charges": "+2/+1", "above_valence_band_eV": 1.57, "below_conduction_band_eV": 0.34}, {"charges": "+1/0", "above_valence_band_eV": null, "below_conduction_band_eV": null}], "formation_energy_with_fermi_level_at_valence_band_top_eV": {"+2": 0.79, "+1": 2.36, "0": null}, "formation_energy_with_fermi_level_in_mid_gap_eV": 2.7, "growth_for_these_energies": {"favours_the_defect": "most", "chemical_potentials_from_elements_at_0_K_eV": {"C": -0.87}, "in_equilibrium_with": ["elemental Be"]}, "opposite_growth": {"chemical_potentials_from_elements_at_0_K_eV": {"C": 0.0}, "in_equilibrium_with": ["elemental C"], "adds_to_formation_energy_eV": 0.87}, "unpaired_electrons": {"+2": 0, "+1": 1}, "capture_of_a_carrier": {"charge_before": 1, "captures": "hole", "zero_phonon_line_eV": 1.57, "relaxation_energy_eV": 0.43, "mean_phonon_energy_meV": 90, "huang_rhys_factor": 4.8, "classical_barrier_to_nonradiative_capture_eV": 0.75, "emission_peak_if_radiative_eV": 1.14, "emission_width_at_300_K_eV": 0.48}}, "structure": {"cell": {"a": 4.321}, "sites": [["Be", "8c", 0.25, 0.25, 0.25], ["C", "4a", 0, 0, 0]], "relaxed_in": "r²SCAN", "starting_structure": "a measured one from the Crystallography Open Database"}, "ground_state": {"method": "r²SCAN", "program": "our DFT code", "energy_above_hull_meV_per_atom": 0, "magnetic_order": "none"}, "notes_on_the_results": {"notes": ["The level (+1/0) isn't given: a further electron may well be held like the one before it, but this method can't show how deeply. It isn't known whether the defect can turn negative.", "At a charge of +2, its 8 nearest Be (at first 1.87 Å away) move about 0.1 Å outwards. At a charge of +1, with one unpaired electron and 64% of the atoms' spin on four Be, its 8 nearest Be (at first 1.87 Å away) move about 0.1 Å outwards.", "At a charge of +1 the defect can capture a hole from the valence-band top, which frees 1.57 eV. The atoms then move, by 0.6 amu^½ Å in mass-weighted distance, and give 0.43 eV to phonons, so the emission peaks at 1.14 eV. Of that relaxation, 0.16 eV is the correction for the cell's size, mostly for the ions' polarisation beyond it. The motion and its forces are only those within the cell. By the forces that set off that motion, the phonons' mean energy is 90 meV, and so the Huang–Rhys factor is 4.8. That makes the band 0.47 eV wide at half its height in the cold, and 0.48 eV at 300 K. The two states' parabolas cross 0.75 eV up, which is the classical barrier to capture without light. Any error in HSE06's gap passes into these energies. Stiff modes rule the phonons' mean energy, so the Huang–Rhys factor is a lower bound. In our tests in GaN, this method's emission peaks were 0.15 to 0.9 eV too low.", "These further numbers aren't settled. By r²SCAN's own states, at +2, +1 and 0, (+1/0) lies 0.06 eV inside the conduction band.", "These numbers aren't settled, and are only for information. With the Fermi level at the valence-band top, the formation energy came out at 4.25 eV or less at a charge of 0. A bound isn't a run's energy, but that of the next charge with a weakly bound carrier added."]}, "run_times": {"this_property": ["Our DFT code, r²SCAN single point (3 atoms, 432 k-points): 4 s on 4 vCPUs (AMD EPYC).", "Our DFT code, HSE06 single point with band energies (3 atoms, 432 k-points, bands at 1 k-point): 5 s on 16 vCPUs (AMD EPYC).", "Our DFT code, r²SCAN single point with band energies (3 atoms, 10×10×10 k-mesh, bands at 4 k-points): 4 s on 4 vCPUs (AMD EPYC).", "Our DFT code, r²SCAN DFPT Γ-point phonons, permittivity and Born charges with their ground state (3 atoms, 432 k-points, further k-points of its own for the field's response): 6 s on 4 vCPUs (AMD EPYC).", "pydefect, finite-size charge corrections, 12 runs: 2 to 3 s each on 4 vCPUs, summing to 29 s.", "Its runs, timed or not, include those on the perfect crystal, and any on an element, but not those behind its hull of competing phases."]}}